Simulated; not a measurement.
{"formula": "C8H18ClLiN2O4", "space_group": "Fdd2", "property": "lattice thermal conductivity", "of": {"temperature_K": 300}, "method": {"name": "the phonons' Boltzmann equation with three-phonon, four-phonon and isotope scattering, and wave-like tunnelling between branches, on forces from r²SCAN+rVV10", "program": "The DFT code, phono3py 4.13 and FourPhonon 1.3, with our own scripts for the force constants", "known_error": "In our tests near 300 K, some in PBEsol, crystals that were too anharmonic for this method or had imaginary modes came out at 0.3 to 4 times the measured value."}, "notes": ["An element's sites are numbered in the order in which the structure lists them.", "Wavevectors q are in the reciprocal axes of the conventional cell.", "The remaining notes are on the crystal's structure and ground state.", "The gap in r²SCAN+rVV10 is typically 20 to 30% too narrow, by our tests."], "caution": "Some of these results are doubtful; see the notes after them.", "values": {"conductivity_W_per_m_K": null}, "structure": {"cell": {"a": 14.112, "b": 14.493, "c": 12.154}, "sites": [["Li", "8a", 0, 0, 0.0014], ["C", "16b", 0.0198, 0.1938, 0.3844], ["C", "16b", 0.079, 0.2506, 0.0362], ["C", "16b", 0.0931, 0.2317, 0.562], ["C", "16b", 0.1022, 0.1651, 0.1028], ["O", "16b", 0.0542, 0.0936, 0.0908], ["O", "16b", 0.0763, 0.4225, 0.4144], ["N", "16b", 0.0158, 0.2542, 0.4832], ["H", "16b", 0.008, 0.1229, 0.4112], ["H", "16b", 0.0358, 0.2842, 0.8279], ["H", "16b", 0.0297, 0.3224, 0.4576], ["H", "16b", 0.0892, 0.2014, 0.3468], ["H", "16b", 0.0838, 0.1605, 0.5886], ["H", "16b", 0.0823, 0.3134, 0.0856], ["H", "16b", 0.0888, 0.2788, 0.6315], ["H", "16b", 0.0897, 0.4912, 0.7695], ["H", "16b", 0.117, 0.0055, 0.7214], ["Cl", "8a", 0, 0, 0.5668]], "relaxed_in": "r²SCAN+rVV10", "starting_structure": "a measured one from the Crystallography Open Database"}, "ground_state": {"method": "r²SCAN+rVV10", "program": "dft", "energy_above_hull_meV_per_atom": 123, "magnetic_order": "none"}, "notes_on_the_results": {"notes": ["The conductivity isn't settled, since at 300 K the calculated widths of its phonons are on average 48.0% of their frequencies, counting none as over 100%, and we trust this perturbation theory only up to 8%. Without four-phonon scattering, whose calculated rates are unsure once they are so high, the mean width would be 8.2%. The fitted force constants give no imaginary phonon.", "The solution itself came to 3.25 W/(m K), as a mean over directions. That and the figures below may be far off, and count as no values. In our tests, crystals that were too anharmonic mostly came out at 0.4 to 0.9 times their measured conductivities, but CuI at 4 times. The force constants were fitted to the forces in 70 randomly displaced supercells, with Born charges found by perturbation theory with r²SCAN.", "By direction, the solution came to 3.41 W/(m K) along a, 3.13 along b and 3.22 along c.", "The heat capacity is 1.66 MJ/(m³ K). In displacements as large as classical thermal motion's, the cubic forces are 13% of the harmonic ones. The strongest bonds set that figure, which says little of a loosely held atom. Over all the modes, most of which carry little heat, the phonons' widths are on average 48.0% of their frequencies, and would be 8.2% without four-phonon scattering. Four-phonon collisions make 48% of the scattering of those that carry the heat.", "Half of the heat is carried by phonons below 25 cm⁻¹, and nine tenths below 186, in a spectrum that reaches 3165 and whose widest gap runs from 1694 to 2839. Half is carried by free paths of over 3.0 nm, in modes that hold 0.27% of the heat capacity. Half is carried by phonons that are faster than 2.0 km/s, and half by those that live longer than 0.95 ps. These medians follow whichever modes still carry the heat, so more scattering can raise them.", "By frequency, in steps of 25 cm⁻¹ from zero, the shares of the heat are 54, 22, 4, 3, 3, 1, 1, 2, 1 and 3%, with 5% above 250. By branch, counted from the lowest at each wavevector, the first 6 carry 37, 25, 5, 9, 1 and 1%, and the other 198 together 23%.", "These are the 8 modes with the largest shares of the heat on this mesh of 180 wavevectors, each with its number of equivalent wavevectors, its frequency, speed and lifetime, and their joint share: branch 1 at q = (1/3, 0, 1/5), ×4, 16 cm⁻¹, 3.1 km/s, 1.8 ps, 7.4%; branch 2 at q = (1/3, 0, 1/5), ×4, 21 cm⁻¹, 2.3 km/s, 2.4 ps, 5.2%; branch 1 at q = (0, 0, 1/5), ×2, 10 cm⁻¹, 1.8 km/s, 10 ps, 5.2%; branch 2 at q = (0, 1/3, 0), ×2, 19 cm⁻¹, 2.3 km/s, 3.2 ps, 4.7%; branch 1 at q = (0, 1/3, 1/5), ×4, 21 cm⁻¹, 2.2 km/s, 2.2 ps, 4.7%; branch 4 at q = (0, 1/3, 0), ×2, 36 cm⁻¹, 4.1 km/s, 0.91 ps, 4.0%; branch 2 at q = (1/3, 0, 0), ×2, 25 cm⁻¹, 2.5 km/s, 2.1 ps, 3.8%; branch 2 at q = (0, 1/3, 1/5), ×4, 25 cm⁻¹, 2.3 km/s, 1.6 ps, 3.6%. The modes nearest Γ also stand for the longer waves that the mesh misses, so their shares, and those of the lowest frequencies, depend on the mesh. The four-phonon rates are sampled at random, so the lifetime and share of a mode that is scattered mostly that way can be far off.", "It would be 4% higher without four-phonon scattering, the same with one isotope of each element, and the same by relaxation times. Tunnelling between modes gives 98% of it, or 3.2 W/(m K), which is left out of the shares of the heat above. In grains of 100 nm, whose walls scatter every phonon, it is 3.25 W/(m K), or 100% as much. That includes 3.2 W/(m K) of tunnelling, which was calculated again with the walls' scattering added to the modes' widths. Of the heat in those grains, tunnelling aside, half is carried below 25 cm⁻¹ and nine tenths below 192, and the lowest three branches carry 65%. With tunnelling, the conductivity within such a grain is 3.41 W/(m K) along a, 3.12 along b and 3.22 along c. Tunnelling isn't calculated again for the mean values without four-phonon scattering and with one isotope of each element, but is held at 3.2 W/(m K).", "By the fitted force constants, the lowest optical mode at Γ is 31 cm⁻¹, with 60% of its kinetic energy on O (31% on O2 and 29% on O1) and 31% on C (15% on C4); and the lowest mode of the waves that double the cell, at q = (1/2, 1/2, 1/2), is 32 cm⁻¹, with 36% of its kinetic energy on C (11% on C4), 32% on O (20% on O2 and 12% on O1) and 11% on Cl. Under 40 cm⁻¹ the fit can be off by tens of cm⁻¹, and can hide a weak instability. A mode can be low because its atoms are heavy, so these shares needn't show which atom is held most loosely.", "At 300 K its phonons are strongly damped. Heat then also shifts their frequencies, which is left out, and can change the value by a third or more. The widths and the four-phonon share may be too high, and the conductivity too low, since the crystal has stiff bonds, with phonons up to 3165 cm⁻¹, and where such bonds swing, as in a molecular ion, this method can overstate four-phonon scattering. Hydrogen's zero-point motion is large, and its effect on the force constants is left out. In our test, r²SCAN gave LiH 1.5 times its measured conductivity, and NaH 3 times a pressed pellet's.", "In its harmonic spectrum, by frozen waves, a mode at Γ or on the zone's boundary is too soft, beside the calculation's noise, to be sure of its frequency or that it's real."]}, "run_times": {"this_property": ["Drawing of randomly displaced supercells: 11 s on 4 vCPUs (AMD EPYC).", "r²SCAN+rVV10 single point, 74 runs: from 12 s (272 atoms, 2 k-points) to 77 s (340 atoms, 4 k-points) on 16 vCPUs (Intel Xeon), summing to 37 min.", "r²SCAN DFPT permittivity and Born charges with their ground state (68 atoms, 16 k-points, further k-points of its own for the field's response): 26 s on 16 vCPUs (Intel Xeon).", "phono3py and FourPhonon, phonon Boltzmann transport with three-phonon scattering and randomly sampled four-phonon processes, after a fit of force constants to given forces (68 atoms, 180 three-phonon q-points): 72 min on 32 vCPUs (AMD EPYC).", "Together these used 48 vCPU-hours."]}}